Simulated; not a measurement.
{"material": "amorphous Ta₇₁Si₂₄Al₅ oxide", "nominal_atomic_percent": {"Al": 1.5, "O": 69.97, "Si": 7.21, "Ta": 21.32}, "how_its_cells_were_made": "The learned potential PET-MAD-S 1.6 cooled 6 melts of about 101 atoms (starting temperature 4100 to 4500 K) at 91 to 99 K/ps, with its pressure corrected to DFT's, to 45% of their starting temperature, and then to 300 K in a few ps. VASP, in r²SCAN+rVV10 without spin, then relaxed each glass's atoms and volume at 0 K. Springs kept the hot anions from pairing. So fast a quench leaves more disorder than a real glass has, and the composition may really crystallise or unmix.", "cell": "Number 2 of 6. One cell's values scatter about the glass's.", "atoms_in_the_cell": {"Al": 2, "O": 72, "Si": 7, "Ta": 22}, "structure": {"method": "A learned potential's quench, last relaxed in r²SCAN+rVV10 by our DFT code.", "cubic_cell_side_angstrom": 11.436, "positions_angstrom": {"Al": [[0.63, 10.82, 4.7], [10.53, 8.47, 10.78]], "O": [[10.54, 10.01, 4.95], [3.85, 7.91, 6.75], [2.03, 4.99, 7.43], [7.34, 4.8, 7.26], [10.66, 10.05, 11.42], [4.26, 0.13, 5.93], [2.96, 5.45, 2.47], [8.42, 7.91, 5.16], [8.96, 9.7, 7.26], [1.4, 2.99, 11.1], [10.49, 1.28, 7.51], [6.33, 3.93, 9.43], [9.63, 4.44, 3.16], [2.26, 0.6, 0.57], [2.25, 9.42, 10.93], [7.91, 7.13, 7.9], [4.69, 3.64, 7.23], [3.18, 10.2, 8.17], [11.13, 1.15, 0.32], [6.54, 4.95, 1.48], [7.92, 2.24, 2.84], [8.36, 6.74, 2.06], [0.43, 6.85, 7.33], [2.74, 7.65, 4.09], [4.64, 3.36, 3.19], [9.47, 0.41, 9.85], [3.49, 0.96, 3.27], [1.16, 5.54, 4.72], [9.78, 5.56, 5.98], [2.11, 2.95, 2.37], [5.48, 6.78, 3.05], [2.95, 7.27, 9.37], [6.63, 8.85, 1.13], [4.64, 6.64, 0.7], [4.69, 8.73, 10.65], [4.46, 11.41, 10.51], [0.07, 5.1, 9.61], [8.85, 0.25, 1.07], [6.17, 0.14, 1.17], [8.22, 2.23, 8.3], [0.62, 5.22, 1.85], [5.42, 6.41, 8.51], [6.04, 7.02, 5.99], [0.2, 3.41, 6.47], [0.39, 7.92, 9.74], [2.16, 5.81, 11.1], [9.07, 8.46, 9.84], [4.04, 9.92, 1.6], [9.99, 4.54, 0.36], [6.87, 2.56, 5.71], [4.04, 5.58, 5.23], [7.03, 10.16, 10.0], [9.59, 2.44, 5.26], [7.44, 5.03, 4.62], [8.19, 10.42, 3.52], [1.32, 10.52, 3.09], [2.01, 7.72, 1.42], [8.91, 5.08, 9.48], [2.86, 2.89, 5.01], [4.76, 9.24, 4.83], [11.07, 7.08, 3.09], [7.37, 10.97, 5.92], [7.07, 6.66, 10.81], [6.13, 0.67, 3.83], [1.86, 10.01, 5.66], [0.4, 1.01, 5.22], [1.47, 0.71, 9.68], [3.94, 3.96, 0.59], [5.82, 1.25, 7.65], [10.33, 2.86, 9.7], [10.45, 7.18, 0.47], [6.02, 8.95, 7.84]], "Si": [[10.93, 1.98, 6.11], [10.18, 4.39, 10.2], [9.98, 0.05, 11.38], [3.23, 2.56, 3.46], [1.12, 1.41, 11.11], [9.63, 1.67, 8.84], [5.31, 7.56, 7.42]], "Ta": [[4.78, 4.84, 1.99], [7.89, 9.03, 8.59], [3.32, 4.26, 6.25], [7.49, 0.4, 2.43], [3.53, 9.88, 6.3], [2.78, 11.1, 2.12], [0.23, 5.31, 6.25], [5.75, 10.12, 11.35], [2.84, 10.8, 9.89], [8.47, 3.45, 4.15], [1.49, 6.75, 2.94], [4.56, 7.39, 4.56], [7.11, 5.62, 9.19], [6.56, 2.94, 7.74], [8.77, 9.73, 5.24], [6.72, 6.97, 1.21], [6.06, 0.77, 5.69], [2.04, 4.29, 0.88], [7.96, 6.2, 6.02], [3.19, 7.61, 11.27], [10.12, 5.93, 1.76], [1.24, 6.49, 9.05]]}}, "density": {"method": "The volume that VASP's r²SCAN+rVV10 gave after the learned potential's quench.", "known_error": "It was 4% from the measured density (root mean square) in 45 oxide glasses and dense films.", "g_per_cm3": 5.98}, "thermal_conductivity": {"method": "Calculated by the harmonic theory of Allen and Feldman, in r²SCAN+rVV10 without spin, by our plane-wave PAW DFT code. That relaxed the cell's atoms again at its volume, to 0.003 eV/Å, and found its force constants by perturbation theory, at 500 eV and Γ. They were interpolated to 4×4×4 wavevectors, with the long-ranged forces of the Born charges. A mode's diffusivity sums its couplings to the others by the heat flux, and we gave that sum's delta function a Gaussian's standard deviation of 1.1 meV, which is four spacings of the lower half of the modes. The modes have Bose–Einstein statistics, and the structure is frozen at every temperature. Anharmonicity, the long free paths of sound waves, any electrons' heat and a film's interfaces are left out.", "known_error": "It usually reads low, and it failed its check on films. For about 55 bulk oxide glasses at room temperature, it gave a median 0.8 of the measured value, and 0.65 to 1.1 for eight in ten. About a quarter of those were measured as diffusivities, which we multiplied by our own heat capacities. For 19 oxide and nitride films the median was 0.8 too, but that range was 0.5 to 1.6, and it predicted the changes between one laboratory's films no better than assuming none. In–Zn and In–Ga–Zn oxides read 0.45 to 0.75, and no oxide of Hf or Zr could be checked. Other temperatures are nearly unchecked, and the cold values can be much lower still, as Si₃N₄'s was at 100 K.", "at_300_k_w_per_m_k": 0.586, "along_x_y_and_z_at_300_k_w_per_m_k": [0.599, 0.558, 0.6], "by_temperature_w_per_m_k": {"100 K": 0.313, "150 K": 0.417, "200 K": 0.489, "250 K": 0.544, "300 K": 0.586, "400 K": 0.644, "500 K": 0.681, "600 K": 0.704}}, "dielectric_response": {"method": "Perturbation theory in r²SCAN+rVV10 by our DFT code, on a shifted 2×2×2 mesh, with the ions' part from the harmonic modes at Γ. One soft mode can dominate that part in a cell.", "known_error": "These weren't themselves checked against measurements. In 356 oxide cells both constants were a median 2% above those of a method in VASP, whose static constant erred by about 25% against measured oxides. That one was 1.6 to 1.8 times too high for five of nine films with much La or Zr, and only 0.4 to 0.6 of the four highest measured constants, those of Nb₂O₅, SrTa₂O₆, LaLuO₃ and a bismuth borate.", "electronic_dielectric_constant": 3.49, "static_dielectric_constant": 11.2, "mean_born_charges_e": {"Al": 3.53, "O": -2.18, "Si": 3.76, "Ta": 5.62}}, "run_times": ["r²SCAN+rVV10 relaxation, perturbation theory with a field and Allen–Feldman sums in our DFT code (103 atoms): 675 s on 16 vCPUs (AMD EPYC)."]}